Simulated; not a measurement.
{"formula": "RbTiSbO4", "space_group": "P2_1/m", "property": "spin–orbit splittings at the band edges", "method": {"name": "r²SCAN with spin–orbit coupling", "program": "dft", "known_error": "In our tests on 11 semiconductors with no atom heavier than tellurium, r²SCAN's split-off energies were typically 5% under the measured ones (in Carrier and Wei, arXiv:cond-mat/0403409), while its gaps are usually too narrow, and its spin splittings have had only one test against measurement (Sakano et al., arXiv:1205.3005)."}, "notes": ["The bands, and so the gap, were made self-consistent with spin–orbit coupling, with no atom moved.", "The crystal has an inversion, which with time reversal keeps every level twofold, so no band's spins are split.", "Coordinates of k are in the reciprocal axes of the conventional cell.", "The remaining notes are on the crystal's structure and ground state.", "In a wide-gap oxide of Ti, V, Nb, Ta, Mo or W, the gap in r²SCAN is typically 0 to 15% below the measured edge of absorption, by our tests."], "values": {"r²SCAN_gap_without_the_coupling_eV": 3.4, "r²SCAN_gap_with_the_coupling_eV": 3.39, "valence_top_at": "zone-boundary point k = (0.5, 0, 0)", "conduction_bottom_at": "near k = (0, 0.21, 0.5)", "valence_spin_splitting_meV": 0, "valence_spin_splitting_coefficient_α_eV_Å": 0, "conduction_spin_splitting_meV": 0, "conduction_spin_splitting_coefficient_α_eV_Å": 0}, "structure": {"cell": {"a": 6.728, "b": 5.995, "c": 7.174, "beta": 113.2}, "sites": [["Rb", "2e", 0.18, 0.25, 0.4716], ["Ti", "2e", 0.5849, 0.25, 0.2733], ["Sb", "2e", 0.7862, 0.25, 0.857], ["O", "2e", 0.7527, 0.25, 0.1299], ["O", "2e", 0.774, 0.25, 0.5287], ["O", "4f", 0.4215, 0.5046, 0.2397]], "relaxed_in": "r²SCAN", "starting_structure": "a calculated one from the Alexandria database"}, "ground_state": {"method": "r²SCAN", "program": "dft", "energy_above_hull_meV_per_atom": 50, "magnetic_order": "none"}, "notes_on_the_results": {"notes": ["Without the coupling, neither edge is a threefold level that lies clear of the other bands, so no split-off energy is given."]}, "run_times": {"this_property": ["r²SCAN+SOC single point with band energies (14 atoms, 36 k-points, with a search for the band edges over many further k-points): 13 s on 16 vCPUs (Intel Xeon)."]}}